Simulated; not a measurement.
{"formula": "NiSi", "space_group": "P2_13", "property": "Bader charges", "method": {"name": "r²SCAN, with Bader's analysis of the density", "program": "our DFT code", "known_error": "In our tests on over 100 crystals, our DFT code's and VASP's mean charges of an element differed by 0.01 e in the median, and by about 0.3 e at most, in perchlorates, where our DFT code's match a calculation with all the electrons."}, "notes": ["A Bader charge is not an oxidation state: in a salt it's usually smaller, and in an alloy it also counts how the atoms share the space.", "Our own script averages the atoms' charges, and gives any maximum of the density on a bond between two like atoms of a non-metal or metalloid to those atoms.", "Electrons between the atoms, as in an electride, count as an atom's unless the density has a maximum there.", "The remaining notes are on the crystal's structure and ground state.", "The measured crystal that matches it was made under high pressure, and may be only metastable at normal pressure.", "A real form can lie above another if it is made at high pressure or temperature. DFT can also misrank two forms, as r²SCAN puts rutile above anatase, and hcp Co above bcc."], "values": {"mean_charges_e": {"Ni": -0.35, "Si": 0.35}, "mean_basin_volumes_Å3": {"Ni": 11.0, "Si": 11.2}}, "structure": {"cell": {"a": 4.464}, "sites": [["Ni", "4a", 0.1013, 0.1013, 0.1013], ["Si", "4a", 0.4032, 0.4032, 0.4032]], "relaxed_in": "r²SCAN", "starting_structure": "a measured one from the Crystallography Open Database"}, "ground_state": {"method": "r²SCAN", "program": "our DFT code", "energy_above_hull_meV_per_atom": 108, "magnetic_order": "none"}, "notes_on_the_results": {"notes": ["The remaining notes are on the crystal's structure and ground state.", "The crystal lies 108 meV per atom above another structure of this formula, a measured one (COD 2300558) in space group Pnma."]}, "run_times": {"this_property": ["Our DFT code, r²SCAN single point with Bader charges (8 atoms, 1,024 k-points): 44 s on 4 vCPUs (Intel Xeon)."]}}